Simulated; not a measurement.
{"formula": "Li2La2Ti3O10", "space_group": "I4/mmm", "property": "surface energy and band edges", "of": {"face": "(1 0 3)", "terminations": ["O, with LiLa at 0.65 Å beneath it as cut", "O, with TiO at 0.77 Å, O at 1.01 Å, O at 1.55 Å, LiLa at 1.66 Å, O at 1.91 Å, O at 2.30 Å and TiO at 2.50 Å beneath it as cut"]}, "method": {"name": "r²SCAN on a slab", "program": "dft"}, "notes": ["The cut isn't flat, but goes round some atoms.", "The slab's two sides differ, so its energy and stress are their means, and any pair of numbers is in the order of the terminations.", "The slab is bare and stoichiometric. A learned potential (PET-OMat) chose its cut.", "The remaining notes are on the crystal's structure and ground state.", "The gap in r²SCAN is typically 20 to 30% too narrow, by our tests."], "caution": "Some of these results are doubtful; see the notes after them.", "structure": {"cell": {"a": 3.851, "c": 26.351}, "sites": [["Li", "4d", 0, 0.5, 0.25], ["La", "4e", 0, 0, 0.4183], ["Ti", "2a", 0, 0, 0], ["Ti", "4e", 0, 0, 0.1591], ["O", "4c", 0, 0.5, 0], ["O", "4e", 0, 0, 0.0731], ["O", "4e", 0, 0, 0.2261], ["O", "8g", 0, 0.5, 0.144]], "relaxed_in": "r²SCAN", "starting_structure": "a calculated one from the Materials Project", "slab": {"atoms": 85, "thickness_A": 17.6, "surface_cell": {"a": 3.85, "b": 14.51, "gamma": 97.6}}}, "values": {"mean_surface_energy_J_per_m2": null, "ionisation_energy_eV": null, "electron_affinity_eV": null}, "ground_state": {"method": "r²SCAN", "program": "dft", "energy_above_hull_meV_per_atom": 15, "magnetic_order": "none"}, "notes_on_the_results": {"notes": ["As cut, the slab has an electric field inside, from a polar cut or from charge that passes between its sides, and it wasn't relaxed. Another termination of this face needn't have one. Such a field tilts a slab's levels, and makes its energy depend on its thickness. So its figures are unreliable, and none is given as a value.", "The cut breaks 14.4 La–O (2.53 to 2.89 Å), 7.2 Ti–O (1.93 to 2.27 Å) and 3.6 Li–O (2.03 Å) bonds per nm², besides 3.6 Li–O (2.79 Å) contacts, for the two new faces together."], "on_the_method": {"known_error": "None applies, since it gives no value."}}, "run_times": {"this_property": ["The learned potential PET-OMat, first guess at the structure, which DFT may not use (17 atoms): 13 s on 4 vCPUs (AMD EPYC).", "The learned potential PET-OMat, screening and relaxations of candidate slabs, 4 runs: from 2.6 min (at most 128 atoms, 1 face) to 8.0 min (at most 128 atoms, 12 faces) on 16 vCPUs (AMD EPYC), summing to 17 min.", "r²SCAN relaxation in a fixed cell (17 atoms, 25 k-points, cell with vacuum, 6 steps): 18 s on 4 vCPUs (AMD EPYC).", "r²SCAN relaxation in a fixed cell, 7 runs (cell with vacuum): from 10 s (34 atoms, 25 k-points, 2 steps) to 5.3 min (170 atoms, 6 k-points, 18 steps) on 16 vCPUs, summing to 13 min.", "r²SCAN single point, 8 runs: from 9 s (17 atoms, 16 k-points, cell with vacuum) to 44 s (34 atoms, 80 k-points) on 4 vCPUs (AMD EPYC), summing to 3.1 min.", "r²SCAN single point, 13 runs: from 9 s (34 atoms, 42 k-points) to 4.2 min (85 atoms, 60 k-points, cell with vacuum) on 16 vCPUs, summing to 15 min.", "r²SCAN single point with band energies, 4 runs (cell with vacuum): from 26 s (34 atoms, 36 k-points, bands at 39 k-points) to 3.9 min (170 atoms, 8 k-points, bands at 15 k-points) on 16 vCPUs (AMD EPYC), summing to 9.9 min.", "r²SCAN single point with band energies (17 atoms, 49 k-points, bands at 1 k-point): 8 s on 4 vCPUs (AMD EPYC).", "HSE06 single point with band energies (17 atoms, 49 k-points, bands at 2 k-points): 13 s on 16 vCPUs (AMD EPYC).", "HSE06 single point, 4 runs (cell with vacuum): from 16 s (17 atoms, 16 k-points) to 5.5 min (102 atoms, 5 k-points) on 16 vCPUs (AMD EPYC), summing to 8.7 min.", "Together these used 17 vCPU-hours.", "These runs were for 5 cuts of its faces together."]}}